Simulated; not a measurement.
{"formula": "HfTiIr2Sb2", "space_group": "Pm", "property": "band gap", "method": {"name": "HSE06, without phonons or spin–orbit coupling, but for the values that name the coupling", "program": "dft", "known_error": "In our tests on nine compounds of Pd, Pt or Ir without moments, none an oxide, fluoride or chloride, HSE06 missed the measured gap by 0.3 eV on average, either way."}, "notes": ["In our tests on eight semiconductors of Ru or Ir, HSE06's gaps were 0.3 eV wider than measured on average, and r²SCAN's were the nearer in six.", "The change that spin–orbit coupling makes to the gap is from HSE06 made self-consistent with it.", "HSE06's band edges weren't searched for again with the coupling, so its gap with that may really be narrower.", "Coordinates of k are in the reciprocal axes of the conventional cell."], "caution": "The crystal's structure or ground state is in some doubt; see the notes after the results.", "values": {"band_gap_eV": 1.76, "gap_type": "indirect", "valence_top_at": "Γ", "conduction_bottom_at": "zone-boundary point k = (0, 0.5, 0.5)", "least_direct_gap_eV": 1.86, "least_direct_gap_at": "Γ", "band_gap_with_spin_orbit_eV": 1.64, "least_direct_gap_with_spin_orbit_eV": 1.74}, "structure": {"cell": {"a": 8.796, "b": 4.401, "c": 13.192, "beta": 109.47}, "sites": [["Hf", "1a", 0, 0, 0], ["Hf", "1a", 0.2501, 0, 0.4972], ["Hf", "1a", 0.5019, 0, 0], ["Hf", "1b", 0.1236, 0.5, 0.7471], ["Ti", "1a", 0.7497, 0, 0.4988], ["Ti", "1b", 0.3764, 0.5, 0.25], ["Ti", "1b", 0.6264, 0.5, 0.7487], ["Ti", "1b", 0.8756, 0.5, 0.25], ["Ir", "1a", 0.0564, 0, 0.6201], ["Ir", "1a", 0.3158, 0, 0.1277], ["Ir", "1a", 0.5664, 0, 0.6239], ["Ir", "1a", 0.8145, 0, 0.129], ["Ir", "1b", 0.1873, 0.5, 0.3703], ["Ir", "1b", 0.4412, 0.5, 0.8718], ["Ir", "1b", 0.6867, 0.5, 0.3743], ["Ir", "1b", 0.933, 0.5, 0.8727], ["Sb", "1a", 0.126, 0, 0.249], ["Sb", "1a", 0.3771, 0, 0.7466], ["Sb", "1a", 0.6268, 0, 0.2528], ["Sb", "1a", 0.8721, 0, 0.7476], ["Sb", "1b", 0.2516, 0.5, 0.0005], ["Sb", "1b", 0.5031, 0.5, 0.4989], ["Sb", "1b", 0.7514, 0.5, 0.0018], ["Sb", "1b", 0.9957, 0.5, 0.4948]], "relaxed_in": "r²SCAN", "starting_structure": "a calculated one from the Open Quantum Materials Database"}, "ground_state": {"method": "r²SCAN", "program": "dft", "energy_above_hull_meV_per_atom": 8, "band_gap_eV": 1.19, "band_gap_with_spin_orbit_eV": 1.05, "magnetic_order": "none"}, "notes_on_the_results": {"notes": ["The remaining notes are on the crystal's structure and ground state.", "The ground state's band edges weren't searched for again with spin–orbit coupling, so its gap with that may be too wide."]}, "run_times": {"this_property": ["HSE06 single point with band energies (24 atoms, 36 k-points, bands at 8 k-points): 91 s on 32 vCPUs (AMD EPYC).", "HSE06 single point with band energies (24 atoms, 12 k-points, bands at 1 k-point): 45 s on 16 vCPUs (AMD EPYC).", "HSE06+SOC single point with band energies (24 atoms, 12 k-points, bands at 1 k-point): 4.3 min on 32 vCPUs (AMD EPYC).", "Together these used 3.3 vCPU-hours."]}}